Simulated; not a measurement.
{"formula": "GaAl(PO4)2", "space_group": "C2", "property": "refractive index and optical absorption", "method": {"name": "r²SCAN by independent particles, moved to HSE06's gap, without excitons, local fields, phonons or spin–orbit coupling", "program": "dft", "known_error": "In our tests on 54 crystals with direct gaps over 1.2 eV, it missed the refractive index measured below the gap by 3% on average, while Abbe numbers were about a quarter too high, and absorption near the edge was often only half the measured."}, "notes": ["The onsets share the error of HSE06's gap. In our tests on 19 crystals other than halides to which it gave over 6 eV, HSE06 missed the measured gap, mostly an edge of absorption, by 0.65 eV on average, and was usually too narrow.", "The remaining notes are on the crystal's structure and ground state.", "The gap in r²SCAN is typically 20 to 30% too narrow, by our tests."], "values": {"refractive_index_at_long_wavelengths": 1.51, "electronic_permittivity": 2.27, "refractive_index_at_589_nm": 1.52, "refractive_index_at_589_nm_by_polarisation": {"nearly perpendicular to the bc plane": 1.51, "along b": 1.52, "at 3° from c": 1.52}, "birefringence_at_long_wavelengths": 0.01, "birefringence_at_589_nm": 0.01, "abbe_number": 82, "onset_of_direct_absorption_at_1_per_μm_eV": 7.74, "onset_above_band_gap_eV": 0.76, "onset_of_direct_absorption_at_10_per_μm_eV": 8.57, "direct_absorption_at_589_nm_per_μm": 0, "efficiency_of_an_ideal_solar_cell_0.5_μm_thick_by_direct_absorption_percent": 0.0}, "structure": {"cell": {"a": 7.044, "b": 7.028, "c": 6.911, "beta": 90.53}, "sites": [["Ga", "2a", 0, 0, 0], ["Al", "2b", 0, 0.6208, 0.5], ["P", "4c", 0.1871, 0.3086, 0.7498], ["O", "4c", 0.0551, 0.1387, 0.7855], ["O", "4c", 0.0682, 0.4833, 0.6981], ["O", "4c", 0.1836, 0.7655, 0.421], ["O", "4c", 0.1991, 0.8452, 0.0634]], "relaxed_in": "r²SCAN", "starting_structure": "a calculated one from the Materials Project"}, "ground_state": {"method": "r²SCAN", "program": "dft", "energy_above_hull_meV_per_atom": 8, "magnetic_order": "none"}, "notes_on_the_results": {"notes": ["Every transition is moved up by 1.24 eV, which makes the least direct gap 6.98 eV, as in HSE06. That is also its band gap.", "The transition across r²SCAN's least direct gap, at Γ, is weak: its Kane energy 2|p|²/m is 0.04 eV, as a mean over polarisations. The first transition at that point whose mean Kane energy is 1 eV or more lies 1.57 eV higher.", "Direct absorption that is under 1 per μm, but can still matter in a thick piece, begins at the least direct gap of 6.98 eV.", "Some polarisation reaches 1 per μm at 7.62 eV, and at 7.92 eV all of them do, a spread of 0.30 eV. The first polarisation lies at 12° from a and the last along b, 90° apart.", "Up to 14 eV, the mean ε₂, smoothed, has peaks of 1.1 at 9.1 eV, 2.9 at 12.5 eV and 2.8 at 13.7 eV."]}, "run_times": {"this_property": ["HSE06 single point with band energies (12 atoms, 32 k-points, bands at 1 k-point): 19 s on 16 vCPUs (AMD EPYC).", "r²SCAN single point with independent-particle optics, 2 runs (12 atoms, 96 k-points): 18 s (1 k-point for the optics, 26 empty bands) and 2.6 min (40 empty bands) on 4 vCPUs (AMD EPYC).", "Together these used 17 vCPU-minutes."]}}